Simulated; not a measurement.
{"formula": "RbLiMgS2", "space_group": "I-4m2", "property": "spin–orbit splittings at the band edges", "method": {"name": "r²SCAN with spin–orbit coupling", "program": "dft", "known_error": "In our tests on 11 semiconductors with no atom heavier than tellurium, r²SCAN's split-off energies were typically 5% under the measured ones (in Carrier and Wei, arXiv:cond-mat/0403409), while its gaps are usually too narrow, and its spin splittings have had only one test against measurement (Sakano et al., arXiv:1205.3005)."}, "notes": ["The bands, and so the gap, were made self-consistent with spin–orbit coupling, with no atom moved.", "Coordinates of k are in the reciprocal axes of the conventional cell.", "The remaining notes are on the crystal's structure and ground state.", "The gap in r²SCAN is typically 20 to 30% too narrow, by our tests."], "structure": {"cell": {"a": 4.134, "c": 13.667}, "sites": [["Rb", "2a", 0, 0, 0], ["Li", "2c", 0, 0.5, 0.25], ["Mg", "2d", 0, 0.5, 0.75], ["S", "4e", 0, 0, 0.3465]], "relaxed_in": "r²SCAN", "starting_structure": "a calculated one, made by putting other elements into a structure from the Materials Project or the Crystallography Open Database and relaxing it with the learned potential PET-OMat"}, "values": {"r²SCAN_gap_without_the_coupling_eV": 3.87, "r²SCAN_gap_with_the_coupling_eV": 3.86, "valence_top_at": "near k = (0.2, 0.2, 0)", "conduction_bottom_at": "Γ", "valence_spin_splitting_meV": 18, "conduction_spin_splitting_meV": 0, "conduction_spin_splitting_coefficient_α_eV_Å": "under 0.05"}, "ground_state": {"method": "r²SCAN", "program": "dft", "energy_above_hull_meV_per_atom": 0, "magnetic_order": "none"}, "notes_on_the_results": {"notes": ["Without the coupling, neither edge is a threefold level that lies clear of the other bands, so no split-off energy is given.", "Spins at the valence edge: the band's two branches lie 18 meV apart. The edge is a valley away from the k-points at which time reversal makes them meet, so it has no linear coefficient.", "Spins at the conduction edge: the band's two branches lie within 1 meV of each other. Near Γ they have no splitting that is linear in k, or one with a coefficient under 0.05 eV Å."]}, "run_times": {"this_property": ["r²SCAN+SOC single point with band energies (5 atoms, 72 k-points, with a search for the band edges over many further k-points): 4 s on 16 vCPUs (AMD EPYC)."]}}